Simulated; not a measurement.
{"formula": "Sc2Cu2Ag", "space_group": "P4/mbm", "property": "electric field gradients and quadrupole couplings", "method": {"name": "r²SCAN", "program": "dft", "known_error": "In our tests on 74 crystals, 83 quadrupole couplings of various elements lay typically 10% from the measured ones, and within 25% four times in five, though small ones can be far off."}, "notes": ["The gradients are for atoms at rest. Vzz is the tensor's principal value of largest size. A coupling is the size of eQVzz/h, for the isotope's tabulated quadrupole moment Q (Stone, IAEA, INDC(NDS)-0833, 2021)."], "caution": "Some of these results are doubtful; see the notes after them.", "structure": {"cell": {"a": 7.139, "c": 3.371}, "sites": [["Sc", "4g", 0.1715, 0.6715, 0], ["Cu", "4h", 0.3763, 0.8763, 0.5], ["Ag", "2b", 0, 0, 0.5]], "relaxed_in": "r²SCAN", "starting_structure": "a calculated one from the Alexandria database"}, "values": {"sites": {"Sc": {"Vzz_1e21_V_per_m2": 1.87, "asymmetry": 1.0, "isotope": "45Sc", "quadrupole_coupling_size_MHz": 9.95, "highest_NQR_line_MHz": 1.9}, "Cu": {"Vzz_1e21_V_per_m2": 4.64, "asymmetry": 0.27, "Vzz_axis": "along c", "isotope": "63Cu", "quadrupole_coupling_size_MHz": 24.7, "highest_NQR_line_MHz": 12.5}, "Ag": {"Vzz_1e21_V_per_m2": 13.7, "asymmetry": 0.0}}}, "ground_state": {"method": "r²SCAN", "program": "dft", "energy_above_hull_meV_per_atom": 32, "magnetic_order": "none"}, "notes_on_the_results": {"notes": ["By Löwdin's projections, Cu's d orbitals hold 9.69 electrons, and dxy + dx²−y² − (dxz + dyz)/2 − dz² is +0.01, with z along the axis of Vzz. These counts move charge from anions to cations, so they compare only between sites with like neighbours, and to about 0.03 electron. A positive imbalance makes Vzz more positive, but uneven p orbitals, which aren't counted, often outweigh it.", "At Sc and Ag, a coarser mesh of k-points may change the gradient by up to a quarter, or by 0.04 × 10²¹ V/m² where it is small.", "Where the asymmetry is near 1, Vzz's sign and axis say little."]}, "run_times": {"this_property": ["r²SCAN single point with electric field gradients (10 atoms, 2,176 k-points): 20 s on 16 vCPUs (AMD EPYC).", "r²SCAN single point with electric field gradients (10 atoms, 1,078 k-points): 33 s on 4 vCPUs (AMD EPYC).", "r²SCAN single point (10 atoms, 500 k-points): 30 s on 4 vCPUs (AMD EPYC).", "Together these used 9.5 vCPU-minutes."]}}